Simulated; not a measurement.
{"formula": "LuPt", "space_group": "Pnma", "property": "Bader charges", "method": {"name": "r²SCAN, with Bader's analysis of the density", "program": "our DFT code", "known_error": "In our tests on over 100 crystals, our DFT code's and VASP's mean charges of an element differed by 0.01 e in the median, and by about 0.3 e at most, in perchlorates, where our DFT code's match a calculation with all the electrons."}, "notes": ["A Bader charge is not an oxidation state: in a salt it's usually smaller, and in an alloy it also counts how the atoms share the space.", "Our own script averages the atoms' charges, and gives any maximum of the density on a bond between two like atoms of a non-metal or metalloid to those atoms.", "Electrons between the atoms, as in an electride, count as an atom's unless the density has a maximum there.", "The values leave out spin–orbit coupling."], "structure": {"cell": {"a": 6.85, "b": 4.416, "c": 5.474}, "sites": [["Lu", "4c", 0.1814, 0.25, 0.1413], ["Pt", "4c", 0.0434, 0.25, 0.6565]], "relaxed_in": "r²SCAN", "starting_structure": "a calculated one from the Materials Project"}, "values": {"mean_charges_e": {"Lu": 1.7, "Pt": -1.7}, "mean_basin_volumes_Å3": {"Lu": 14.4, "Pt": 27.0}}, "ground_state": {"method": "r²SCAN", "program": "our DFT code", "energy_above_hull_meV_per_atom": 0, "magnetic_order": "none"}, "run_times": {"this_property": ["Our DFT code, r²SCAN single point with Bader charges (8 atoms, 540 k-points): 37 s on 4 vCPUs (AMD EPYC)."]}}